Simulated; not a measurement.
{"formula": "FeCo2Zn", "space_group": "P4/mmm", "property": "relaxed structure and formation energy", "method": {"name": "r²SCAN", "program": "dft", "known_error": "On magnetic metals in our tests, it missed measured formation enthalpies by 0.08 eV per atom and volumes by 2% on average. Its competing phases and elements may have used any of our builds. Put on one zero, their energies agreed within 0.13 meV per atom in nine of ten, but about one magnetic run in fifty ended in another state."}, "notes": ["A learned potential took the relaxation's first steps, and DFT finished it. No distortion of lower symmetry was looked for, except any that an order of spins or orbitals brings, so the crystal may be unstable against one.", "The hull is built from a list of measured and predicted phases of these elements, in the same method. Most of those were relaxed by a learned potential and then loosely by DFT, which in a few left the potential's cell as it was.", "In our tests the cohesive energies of 22 transition metals missed by 0.4 eV per atom on average, and a compound carries its elements' errors in proportion.", "The states at the Fermi level are averaged over about 0.1 eV.", "r²SCAN puts the magnetic metals Cr, Fe and Co too low in energy beside many of their compounds, so one that has been made can seem unstable, most of all where that element is among its competing phases. In our tests, the formation energies of CoSb, Co₂P, Zr₂Co, HfCo₂, FeGe, FeSi and Cr₃Si lay about 0.1 to 0.2 eV per atom above measured ones, but those of Pt's alloys with Cr or Fe (CrPt₃, FePt, FePt₃ and Fe₃Pt) lay about as far below.", "r²SCAN can give a metal moments that are too large, or that the real one lacks, and can choose the wrong order."], "structure": {"cell": {"a": 2.856, "c": 5.672}, "sites": [["Fe", "1a", 0, 0, 0], ["Co", "2h", 0.5, 0.5, 0.2391], ["Zn", "1b", 0, 0, 0.5]], "relaxed_in": "r²SCAN", "before_relaxation": {"source": "a calculated one from the Alexandria database", "space_group": "P4/mmm", "cell": {"a": 2.857, "c": 5.736}, "sites": [["Fe", "1a", 0, 0, 0], ["Co", "2h", 0.5, 0.5, 0.2372], ["Zn", "1b", 0, 0, 0.5]]}}, "values": {"formation_energy_eV_per_atom": -0.082, "energy_above_hull_meV_per_atom": 57, "cohesive_energy_eV_per_atom": 3.98, "band_gap_eV": 0.0, "states_at_fermi_level_per_eV_per_atom": 0.44, "unenhanced_sommerfeld_coefficient_mJ_per_K2_per_mol_of_atoms": 1.04, "density_g_per_cm3": 8.58, "volume_Å3_per_atom": 11.57, "magnetic_order": "antiferromagnetic", "kind_of_order_is_decided_in_this_method": true, "net_moment_μB_per_formula_unit": 0.0, "dimensions_of_bonding": 3, "is_polar": false, "nearest_neighbours_Å": {"Fe–Co": 2.43, "Co–Zn": 2.5}, "neighbours": {"Fe": "8 Co at 2.43 Å, 2 Zn at 2.84 Å and 4 Fe at 2.86 Å", "Co": "4 Fe at 2.43 Å, 4 Zn at 2.50 Å and 5 Co (1 at 2.71 and 4 at 2.86 Å)", "Zn": "8 Co at 2.50 Å, 2 Fe at 2.84 Å and 4 Zn at 2.86 Å"}, "lowest_mixture_of_other_formulas": [{"formula": "Fe3Co4", "space_group": "I4/mmm", "share_of_atoms": 0.583, "formation_energy_eV_per_atom": -0.189, "structure_is_from": "Alexandria"}, {"formula": "Co2Zn3", "space_group": "P4_132", "share_of_atoms": 0.417, "formation_energy_eV_per_atom": -0.069, "structure_is_from": "our own calculations"}], "energy_above_that_mixture_meV_per_atom": 57}, "notes_on_the_results": {"notes": ["The formation energy is relative to ferromagnetic bcc Fe, ferromagnetic fcc Co (lower in r²SCAN than its usual form) and hcp Zn.", "Another structure of this formula, one built by analogy with a form of FeRh₂Zn, in space group Fm-3m, lies 31 meV per atom above the crystal."]}, "run_times": {"relaxation_and_ground_state": ["The learned potential PET-OMat, first guess at the structure, which DFT may not use (4 atoms): 8 s on 4 vCPUs (AMD EPYC).", "r²SCAN single point, 16 runs: from 7 s (4 atoms, 968 k-points, spin-polarised, light settings) to 29 s (8 atoms, 500 k-points, spin-polarised, light settings) on 4 vCPUs (AMD EPYC), summing to 3.5 min.", "r²SCAN single point, 3 runs (8 atoms, spin-polarised): from 6 s (500 k-points, light settings) to 15 s (2,312 k-points) on 16 vCPUs, summing to 28 s.", "r²SCAN relaxation (4 atoms, 810 k-points, spin-polarised, 7 steps): 30 s on 4 vCPUs (AMD EPYC).", "r²SCAN relaxation, 4 runs (spin-polarised): from 10 s (8 atoms, 392 k-points, 7 steps) to 28 s (4 atoms, 4,624 k-points, 9 steps) on 16 vCPUs (AMD EPYC), summing to 73 s.", "r²SCAN single point with band energies (8 atoms, 2,312 k-points, bands at 207 k-points, spin-polarised): 19 s on 16 vCPUs (AMD EPYC).", "Together these used 48 vCPU-minutes."]}}